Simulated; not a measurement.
{"fragment": "SiH3SiH2SiH2", "formula": "Si3H7", "covered_by": "Cl*, 10 in the cell, or 8.5 a nm²", "face": "CoSi(100)", "about": "Part of a network of reactions for the thermal atomic layer deposition of CoSi on itself. The slab was cut from the crystal at rev-vdW-DF2's lattice (a = 4.419 Å), and is 7.5 Å thick, with its lowest 50% of atoms held and Co and Si outermost. In rev-vdW-DF2 it had the lowest surface energy, by only 1 to 3%, of 29 endings of 6 low-index faces that aren't polar, each in its smallest cell, at chemical potentials midway between those of the film's equilibria with its two neighbouring solids. In rev-vdW-DF2's tests of this slab with Cl, CO and an adatom, a finer k-mesh than the energies' moved an energy of adsorption by up to 0.008 eV (0.5%), a wider cell (where the site was the same) by 0.005 eV (0.3%), and more held layers by 0.01 eV (0.7%), where the percentages are of those energies' mean size. The clean slab has no moment in rev-vdW-DF2, but r²SCAN+rVV10 has a magnetic state that is 20 meV an atom lower, which isn't used.", "method": "Plane-wave PAW DFT in our DFT code. rev-vdW-DF2 made the structures and vibrations, from starts that learned potentials proposed, and r²SCAN+rVV10, optB88-vdW and RPBE are single points on those structures. optB88-vdW is close kin to rev-vdW-DF2, so their agreement shows little. RPBE has no dispersion, so it binds large fragments too weakly, to the slab and to each other. A star marks what is adsorbed. Energies are electronic, with no zero-point energy unless they say so. PET-MAD ran with D3 dispersion. The slab is Co48Si48, with its lowest 48 atoms held, in a cell of 1.17 nm² by 27.5 Å, with a dipole correction. Its k-mesh is 2×2 shifted for structures and 3×3 for energies, which are extrapolated from a Gaussian smearing of 0.2 eV. Each energy had a search for lower electronic states. rev-vdW-DF2's also tested for a magnet, and the other methods have spin only where it found one. In a bond or a structure the slab's atoms are marked (s) and the layer's (l), and z is from the slab's highest atom under the layer alone. Atoms count as bonded within 1.22 times the sum of their covalent radii plus 0.1 Å, and hollows of different stacking aren't told apart. Wavenumbers are with the slab held still, so by the reduced mass the stretch of a bond to one of its atoms is too low, by up to about half where that atom is much the lighter. The layer is held still too, so the stretch of a heavy atom's bond to one of its light atoms can be several times too low. The layer's copies are spectators, and whatever the equation names is added to them. Every structure has that same count, which stay whole on the slab but are arranged anew, and its energy is taken against the layer alone, as its own search arranged it, which needn't be the lowest way. What is added can squeeze the spectators into the rest of a small cell, which can cost more than on a wide face at this coverage. Only a metal atom that is added, bare or in a complex, may bond to spectators, and not if one of its ligands is their like. Any other bond to one counts as another species, and so as another step. Whether such a layer would form, or last at a process's temperature, isn't tested here.", "the_layer_alone_in_rev-vdW-DF2": {"copies_by_their_bonds": {"Cl to 1 Co and 1 Si": 8, "Cl to 1 Si": 2}, "it_rebuilds_the_face": "It moves atoms of the slab by up to about 1.1 Å."}, "known_errors": ["Against 9 binding energies of H, O and small molecules on Ru, Rh and Ir, derived from measurements, the mean absolute error was 0.33 eV (29% of the mean size) in rev-vdW-DF2, 0.49 (43%) in r²SCAN+rVV10, 0.33 (29%) in optB88-vdW and 0.29 (25%) in RPBE. In rev-vdW-DF2, all of them were too strong. RPBE's error is mostly that of NH₃ and two alkanes, which it binds too weakly or not at all. In rev-vdW-DF2, 7 differences between them of over 0.2 eV (0.61 on average) were 25% off, and 100% had the right sign. So rev-vdW-DF2 missed our pass mark (0.2 eV and 25%, with differences under 50% off and 85% right in sign). Trends between faces are barely tested. No measured case had a halogen, a precursor or a large ligand, or was on Mo or a compound.", "That check is of clean faces. Among spectators only two values were checked, water's binding among O on Ru and CO's barrier to burning among O on Rh (with 0.44 of a layer, against the measured 0.5), and the mean absolute error was 0.18 eV (20% of the mean size) in rev-vdW-DF2, 0.33 (37%) in r²SCAN+rVV10, 0.18 (21%) in optB88-vdW and 0.27 (30%) in RPBE. These are too few for a pass.", "A lower arrangement may exist. A fragment that is no step's reactant has seldom had such a start.", "Of 161 random states and tops on covered faces, a search twice as long from another seed found one lower by over 0.1 eV for 29 (18%), by 1.12 eV at most, and only a higher one for 25. It found one for 1 of the 2 that had none.", "In 14 random cases with no spin in the narrower cells, VASP's r²SCAN+rVV10 gave the saddles' heights over their two ends within 0.008 eV of this program's on average (1.0% of their mean size), and 0.04 eV at worst."], "search": "The learned potential PET-MAD relaxed 124 starts, and then 64 changes to the lowest. One more had DFT's state on the clean face, held while the spectators settled. Some were set aside, as a spectator rose out of contact with the slab (47 starts); it bonded to a spectator (38 starts); one of the slab's atoms left its site (9 starts); it broke up (3 starts). Another learned potential relaxed the lowest again. DFT relaxed 6 of the proposed structures.", "reaction": "3 SiH4(g) → SiH3SiH2SiH2* + 2.5 H2(g)", "its_energy_eV": {"covered": {"rev-vdW-DF2": 0.46, "r²SCAN+rVV10": 0.55, "optB88-vdW": 0.51, "RPBE": 1.97, "range": "1.51 eV, 173% of their mean size (0.09 eV without RPBE)", "signs": "agree"}, "clean": {"rev-vdW-DF2": -3.41, "r²SCAN+rVV10": -3.95, "optB88-vdW": -2.95, "RPBE": -2.03}}, "rise_from_the_clean_face_eV": {"rev-vdW-DF2": 3.87, "r²SCAN+rVV10": 4.5, "optB88-vdW": 3.46, "RPBE": 4.0, "range": "1.04 eV, 26% of their mean size (1.04 eV without RPBE)", "signs": "agree"}, "in_rev-vdW-DF2": {"bonded": "Si to 1 Co and 1 Si; H to 1 Co", "bonded_on_the_clean_face": "Si to 2 Co and 2 Si; H to 1 Co (×3); Si to 1 Co and 1 Si (×2)", "bonds_to_the_slab_Å": {"Si1–Si(s)": [2.32], "Si1–Co(s)": [2.44], "H3–Co(s)": [1.61]}, "own_bonds_Å": {"Si1–H2": 1.48, "Si1–H3": 1.65, "Si1–Si4": 2.36, "Si4–H5": 1.49, "Si4–H6": 1.5, "Si4–Si7": 2.35, "Si7–H8": 1.49, "Si7–H9": 1.49, "Si7–H10": 1.49}, "bader_charge_e": 0.25, "bader_charges_e": {"Si1": 1.15, "Si4": 1.36, "Si7": 2.01}, "work_function_eV": {"the_layer_alone": 5.66, "with_it": 5.44}, "wavenumbers_cm-1": "40 49 82 93 131 155 190 274 336 398 437 476 500 517 635 647 658 734 835 889 915 917 1321 1512 2130 2147 2163 2167 2177 2219", "to_the_nearest_spectators_Å": ["H2–Cl(l) 2.41", "H10–Cl(l) 3.10", "Si1–Cl(l) 3.23"], "structure_Å": "Si1 0.00 0.00 1.18; H2 -0.59 -1.31 1.53; H3 1.58 -0.08 0.72; Si4 0.25 1.05 3.27; H5 0.66 2.48 3.23; H6 -1.11 0.94 3.89; Si7 1.79 -0.26 4.48; H8 1.30 -1.66 4.56; H9 1.92 0.30 5.86; H10 3.12 -0.22 3.80; Si(s) -1.03 0.77 -0.75; Co(s) 1.32 -0.31 -0.85; Cl(l) -1.29 -3.62 1.39; Cl(l) 5.06 0.18 1.42; Cl(l) 1.12 2.94 0.45"}, "doubts": ["Some of these results are doubtful; see the notes after them."], "notes_on_the_results": {"doubts": ["SiH3SiH2SiH2*, with the layer, moves an atom of the slab by about 1.16 Å, so it doesn't simply lie on the face as that was cut.", "In rev-vdW-DF2 1 of 3 starts of SiH3SiH2SiH2* on the clean face didn't stay as they were. The lowest of those became SiH3SiHSiH2* + H*, 0.14 eV above the given state, which may be short-lived."]}, "run_times": ["a search for a fragment's layers with the learned potential PET-MAD (114 atoms): 3,923 s on 16 vCPUs (AMD EPYC).", "anneals by molecular dynamics, and relaxations with a learned potential, and not DFT (106 atoms): 85 s on one shared H100.", "relaxations with a learned potential, and not DFT, 2 runs (106 to 116 atoms): 1 to 2 s each on one shared H100.", "rev-vdW-DF2 relaxation of a slab in our DFT code, 11 runs (106 to 116 atoms): 92 to 507 s each on 16 vCPUs (AMD EPYC, Intel Xeon).", "rev-vdW-DF2 single point on a slab in our DFT code, with a search for lower electronic states, 5 runs (106 to 116 atoms): 41 to 1,283 s each on 16 vCPUs (AMD EPYC, Intel Xeon).", "a search for a fragment's poses with the learned potential PET-MAD (106 atoms): 1,132 s on 16 vCPUs (AMD EPYC).", "a search for a fragment's poses among spectators with the learned potential PET-MAD (116 atoms): 1,469 s on 16 vCPUs (Intel Xeon).", "a search for spectators' places around a held fragment with the learned potential PET-MAD (116 atoms): 319 s on 16 vCPUs (AMD EPYC).", "r²SCAN+rVV10 single point on a slab in our DFT code, with a search for lower electronic states, 2 runs (106 to 116 atoms): 266 to 275 s each on 16 vCPUs (AMD EPYC).", "optB88-vdW single point on a slab in our DFT code, with a search for lower electronic states, 2 runs (106 to 116 atoms): 65 to 95 s each on 16 vCPUs (AMD EPYC).", "RPBE single point on a slab in our DFT code, with a search for lower electronic states, 2 runs (106 to 116 atoms): 45 to 65 s each on 16 vCPUs (AMD EPYC).", "rev-vdW-DF2 force constants of an adsorbate by finite differences in our DFT code, 2 runs (116 atoms): 429 to 1,090 s each on 16 vCPUs (AMD EPYC, Intel Xeon)."]}